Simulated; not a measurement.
{"fragment": "O3", "formula": "O3", "covered_by": "hfac*, 2 in the cell, or 1.3 a nm²", "abbreviations": {"hfac": "hexafluoroacetylacetonate, C5HO2F6"}, "face": "Ru(0001)", "about": "Part of a network of reactions for the thermal atomic layer deposition of Ru on itself. The slab was cut from the crystal at rev-vdW-DF2's lattice (a = 2.711, c = 4.276 Å), and is 6.4 Å thick, with its lowest 50% of atoms held. In rev-vdW-DF2's tests of this slab with Cl, CO and an adatom, a finer k-mesh than the energies' moved an energy of adsorption by up to 0.01 eV (0.5%), a wider cell (where the site was the same) by 0.01 eV (0.6%), and more held layers by 0.07 eV (3.3%), where the percentages are of those energies' mean size.", "method": "Plane-wave PAW DFT in our DFT code. rev-vdW-DF2 made the structures and vibrations, from starts that learned potentials proposed, and r²SCAN+rVV10, optB88-vdW and RPBE are single points on those structures. optB88-vdW is close kin to rev-vdW-DF2, so their agreement shows little. RPBE has no dispersion, so it binds large fragments too weakly, to the slab and to each other. A star marks what is adsorbed. Energies are electronic, with no zero-point energy unless they say so. PET-MAD ran with D3 dispersion. The slab is Ru100, with its lowest 50 atoms held, in a cell of 1.59 nm² by 25 Å, with a dipole correction. Its k-mesh is 2×2 shifted for structures and 3×3 shifted for energies, which are extrapolated from a Gaussian smearing of 0.2 eV. Each energy had a search for lower electronic states. rev-vdW-DF2's also tested for a magnet, and the other methods have spin only where it found one. In a bond or a structure the slab's atoms are marked (s) and the layer's (l), and z is from the slab's highest atom under the layer alone. Atoms count as bonded within 1.22 times the sum of their covalent radii plus 0.1 Å, and hollows of different stacking aren't told apart. Wavenumbers are with the slab held still, so by the reduced mass the stretch of a bond to one of its atoms is too low, by up to about half where that atom is much the lighter. The layer is held still too, so the stretch of a heavy atom's bond to one of its light atoms can be several times too low. The layer's copies are spectators, and whatever the equation names is added to them. Every structure has that same count, which stay whole on the slab but are arranged anew, and its energy is taken against the layer alone, as its own search arranged it, which needn't be the lowest way. What is added can squeeze the spectators into the rest of a small cell, which can cost more than on a wide face at this coverage. Only a metal atom that is added, bare or in a complex, may bond to spectators, and not if one of its ligands is their like. Any other bond to one counts as another species, and so as another step. Whether such a layer would form, or last at a process's temperature, isn't tested here.", "the_layer_alone_in_rev-vdW-DF2": {"copies_by_their_bonds": {"C to 1 Ru (×2); C to 2 Ru; O to 2 Ru (×2)": 2}}, "known_errors": ["Against 9 binding energies of H, O and small molecules on Ru, Rh and Ir, derived from measurements, the mean absolute error was 0.33 eV (29% of the mean size) in rev-vdW-DF2, 0.49 (43%) in r²SCAN+rVV10, 0.33 (29%) in optB88-vdW and 0.29 (25%) in RPBE. In rev-vdW-DF2, all of them were too strong. RPBE's error is mostly that of NH₃ and two alkanes, which it binds too weakly or not at all. In rev-vdW-DF2, 7 differences between them of over 0.2 eV (0.61 on average) were 25% off, and 100% had the right sign. So rev-vdW-DF2 missed our pass mark (0.2 eV and 25%, with differences under 50% off and 85% right in sign). Trends between faces are barely tested. No measured case had a halogen, a precursor or a large ligand, or was on Mo or a compound.", "That check is of clean faces. Among spectators only two values were checked, water's binding among O on Ru and CO's barrier to burning among O on Rh (with 0.44 of a layer, against the measured 0.5), and the mean absolute error was 0.18 eV (20% of the mean size) in rev-vdW-DF2, 0.33 (37%) in r²SCAN+rVV10, 0.18 (21%) in optB88-vdW and 0.27 (30%) in RPBE. These are too few for a pass.", "A lower arrangement may exist. A fragment that is no step's reactant has seldom had such a start.", "Of 161 random states and tops on covered faces, a search twice as long from another seed found one lower by over 0.1 eV for 29 (18%), by 1.12 eV at most, and only a higher one for 25. It found one for 1 of the 2 that had none.", "In 14 random cases with no spin in the narrower cells, VASP's r²SCAN+rVV10 gave the saddles' heights over their two ends within 0.008 eV of this program's on average (1.0% of their mean size), and 0.04 eV at worst."], "search": "The learned potential PET-MAD relaxed 56 starts, and then 32 changes to the lowest. The starts brought the free molecule down onto the layer or into a hole in it, or took its poses from the clean face, so a lower form may lie behind a barrier. Some were set aside, as it broke up (42 starts). Another learned potential relaxed the lowest again. DFT relaxed 5 of the proposed structures.", "reaction": "O3(g) → O3*", "its_energy_eV": {"covered": {"rev-vdW-DF2": -0.22, "r²SCAN+rVV10": -0.27, "optB88-vdW": -0.3, "RPBE": 0.04, "range": "0.34 eV, 164% of their mean size (0.08 eV without RPBE)", "signs": "differ, but only by RPBE's"}}, "entrance": "PET-MAD pressed the molecule through the layer onto the slab and lifted it off in several ways, and DFT relaxed only the highest point of the lowest one or two, with the height of its centre held and springs that keep its bonds from stretching far, which can raise it. A point whose layer then moved by over 0.8 Å is passed over, so the easiest way in may be lower. It lay 5.3 Å from the slab, and at -0.19 eV against the free molecule in rev-vdW-DF2. So no clear barrier over the gas was seen, but the potential may hide one further in.", "in_rev-vdW-DF2": {"bonded": "it lies clear of the slab", "bonds_to_the_slab_Å": "none, and the nearest contact is 5.47 Å", "own_bonds_Å": {"O1–O2": 1.28, "O2–O3": 1.29}, "bader_charge_e": -0.17, "bader_charges_e": {"O1": -0.16, "O2": 0.19, "O3": -0.2}, "work_function_eV": {"the_layer_alone": 5.59, "with_it": 5.96}, "wavenumbers_cm-1": "30 32 42 46 60 91 688 1007 1110", "to_the_nearest_spectators_Å": ["O3–F(l) 2.98", "O1–F(l) 3.24"], "structure_Å": "O1 0.00 0.00 6.00; O2 -0.80 -1.00 6.12; O3 -1.67 -1.17 5.18; F(l) -3.85 -1.09 3.15; F(l) -0.61 1.32 3.10"}, "notes": ["On the clean face it relaxed to O2* + O*.", "Some of the clean face's values are from a cell of another width."], "doubts": ["Some of these results are doubtful; see the notes after them."], "notes_on_the_results": {"doubts": ["In rev-vdW-DF2 4 of 5 starts of O3* didn't stay as they were. The lowest of those became 3 O*, 9.73 eV below the given state, which may be short-lived.", "On PET-MAD 42 of 56 starts of O3* broke up, so it may split where it reaches the slab, as most of those starts put it in a ready hole in the layer. Its state is only the lowest that stayed whole."]}, "run_times": ["a search for a fragment's layers with the learned potential PET-MAD (212 atoms): 6,185 s on 16 vCPUs (AMD EPYC).", "anneals by molecular dynamics, and relaxations with a learned potential, and not DFT (128 atoms): 89 s on one shared H100.", "relaxations with a learned potential, and not DFT, 2 runs (128 to 131 atoms): 2 s each on one shared H100.", "rev-vdW-DF2 relaxation of a slab in our DFT code, 9 runs (128 to 131 atoms): 179 to 656 s each on 16 vCPUs (AMD EPYC, Intel Xeon).", "a run of our DFT code that needed more memory, 2 runs (128 to 131 atoms): 363 to 1,722 s each on 16 vCPUs (AMD EPYC, Intel Xeon).", "rev-vdW-DF2 single point on a slab in our DFT code, with a search for lower electronic states, 2 runs (128 to 131 atoms): 447 to 1,275 s each on 32 vCPUs (AMD EPYC).", "a search for a fragment's poses with the learned potential PET-MAD (103 atoms): 929 s on 16 vCPUs (AMD EPYC).", "a search for a fragment's poses among spectators with the learned potential PET-MAD (131 atoms): 1,240 s on 16 vCPUs (AMD EPYC).", "rev-vdW-DF2 single point on a slab in our DFT code, with a search for lower electronic states, 4 runs (128 to 131 atoms): 69 to 6,045 s each on 16 vCPUs (AMD EPYC, Intel Xeon).", "r²SCAN+rVV10 single point on a slab in our DFT code, with a search for lower electronic states, 4 runs (128 to 131 atoms): 574 to 1,488 s each on 16 vCPUs (Intel Xeon).", "optB88-vdW single point on a slab in our DFT code, with a search for lower electronic states, 4 runs (128 to 131 atoms): 141 to 379 s each on 16 vCPUs (AMD EPYC, Intel Xeon).", "RPBE single point on a slab in our DFT code, with a search for lower electronic states, 4 runs (128 to 131 atoms): 119 to 340 s each on 16 vCPUs (AMD EPYC, Intel Xeon).", "rev-vdW-DF2 relaxation with a molecule's height held in our DFT code, with the learned potential PET-MAD choosing the steps, 2 runs (131 atoms): 205 to 230 s each on 16 vCPUs (AMD EPYC).", "rev-vdW-DF2 force constants of an adsorbate by finite differences in our DFT code (131 atoms): 739 s on 16 vCPUs (AMD EPYC)."]}